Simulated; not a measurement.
{"material": "amorphous B₃₇N₃₁C₂₇H₅ at 2.925 g/cm³", "nominal_atomic_percent": {"B": 37.0, "C": 27.0, "H": 5.0, "N": 31.0}, "how_its_cells_were_made": "Learned potentials (NEPs) cooled 6 melts of about 104 atoms (starting temperature 4000 K) at 8.8 to 560 K/ps, at the stated density. Of several coolings of each, the amorphous one of lowest energy was annealed by the learned potential PET-MAD. The amorphous ones were 5 from NEP89. VASP, in r²SCAN+rVV10 without spin, then relaxed each glass's atoms at 0 K. Springs hindered gas molecules from forming while it was hot. The density is an input. So fast a quench leaves far more dangling bonds than a real film has, and the composition may really crystallise or unmix.", "remarks": ["Some of these results are doubtful; see the notes after them."], "cell": "Number 4 of 5. One cell's values scatter about the glass's.", "atoms_in_the_cell": {"B": 39, "C": 28, "H": 5, "N": 32}, "structure": {"method": "A learned potential's quench, last relaxed in r²SCAN+rVV10 by our DFT code.", "cubic_cell_side_angstrom": 8.826, "positions_angstrom": {"B": [[4.08, 0.01, 3.57], [1.51, 3.65, 5.22], [0.07, 0.04, 0.1], [2.12, 6.05, 6.42], [1.33, 3.76, 3.03], [8.82, 4.3, 5.04], [8.24, 2.61, 0.05], [5.65, 2.33, 5.79], [2.38, 1.63, 3.34], [7.97, 4.27, 2.31], [6.71, 7.54, 5.28], [3.9, 0.71, 1.49], [5.51, 4.91, 1.48], [4.05, 8.32, 8.05], [7.6, 5.02, 0.03], [7.79, 7.08, 7.43], [2.02, 8.32, 1.69], [7.39, 6.71, 1.82], [1.67, 5.88, 4.09], [7.27, 1.49, 4.14], [0.92, 6.59, 8.68], [8.76, 0.13, 5.84], [7.96, 5.95, 3.99], [4.98, 2.07, 3.3], [0.05, 8.37, 3.35], [0.81, 4.09, 7.55], [7.01, 4.26, 7.03], [6.41, 3.99, 4.46], [6.47, 0.13, 2.28], [3.04, 1.58, 7.9], [8.65, 1.86, 2.45], [1.6, 1.86, 0.84], [3.14, 5.78, 0.86], [4.6, 7.68, 5.96], [3.58, 3.3, 0.84], [3.6, 4.09, 3.47], [5.64, 1.6, 8.14], [5.44, 6.25, 8.0], [1.18, 4.3, 0.75]], "C": [[3.35, 3.87, 6.79], [0.72, 1.01, 6.92], [1.7, 2.08, 5.79], [4.79, 5.21, 2.9], [4.92, 7.26, 1.35], [4.25, 1.56, 6.14], [5.79, 0.0, 5.47], [4.45, 6.63, 2.68], [2.52, 8.16, 7.59], [1.06, 6.15, 2.53], [4.54, 5.44, 5.15], [8.24, 1.2, 8.14], [5.08, 3.59, 0.82], [5.62, 5.33, 4.2], [0.89, 2.99, 0.01], [7.84, 0.64, 2.95], [4.44, 0.4, 5.18], [3.85, 6.72, 4.96], [6.56, 1.08, 6.24], [6.87, 0.8, 7.71], [0.91, 0.13, 4.56], [8.61, 6.93, 2.75], [3.04, 2.36, 6.52], [5.84, 2.99, 8.73], [4.73, 5.99, 0.54], [5.14, 0.85, 2.47], [4.53, 4.47, 6.07], [1.99, 4.51, 6.53]], "H": [[6.85, 2.54, 1.8], [3.6, 3.95, 7.83], [6.64, 8.58, 7.9], [8.31, 2.9, 6.4], [0.25, 6.44, 5.64]], "N": [[2.26, 4.42, 3.93], [2.44, 6.71, 5.11], [7.13, 3.59, 8.4], [4.14, 8.29, 0.71], [7.83, 2.82, 1.73], [7.73, 4.35, 3.85], [8.34, 3.92, 6.45], [4.88, 7.31, 7.28], [0.33, 5.78, 4.87], [3.1, 1.9, 0.64], [1.24, 2.35, 2.64], [1.14, 0.39, 0.99], [1.97, 0.5, 7.5], [2.69, 4.45, 0.88], [7.72, 1.16, 5.43], [1.9, 6.76, 1.36], [1.94, 6.9, 7.55], [3.68, 2.66, 3.4], [7.9, 7.69, 6.16], [7.09, 5.26, 1.47], [6.89, 5.82, 7.69], [0.36, 5.2, 8.6], [6.08, 2.46, 4.2], [6.33, 7.66, 1.67], [1.74, 1.14, 4.66], [5.87, 3.81, 6.1], [4.41, 0.97, 7.62], [2.84, 0.33, 2.67], [0.63, 4.7, 2.17], [4.15, 7.35, 3.68], [8.59, 7.52, 8.59], [6.62, 6.39, 4.48]]}}, "density": {"method": "It's an input.", "g_per_cm3": 2.93}, "pressure": {"method": "The static pressure at that density, in r²SCAN+rVV10 by our DFT code.", "known_error": "It was within 1.5 GPa of VASP's in 19 films. It depends on the quench, and isn't a prediction of a deposited film's stress.", "gpa": 9.1}, "thermal_conductivity": {"method": "Calculated by the harmonic theory of Allen and Feldman, in r²SCAN+rVV10 without spin, by our plane-wave PAW DFT code. That relaxed the cell's atoms again at its volume, to 0.003 eV/Å, and found its force constants by perturbation theory, at 500 eV and the k-point (¼, ¼, ¼). They were interpolated to 4×4×4 wavevectors. The long-ranged forces of the Born charges are left out in this cell, where the filled and empty levels at that k-point, which may be a defect's, lie within 0.5 eV, and the levels there are smeared by 0.05 eV. A mode's diffusivity sums its couplings to the others by the heat flux, and we gave that sum's delta function a Gaussian's standard deviation of 2.6 meV, which is four spacings of the lower half of the modes. The modes have Bose–Einstein statistics, and the structure is frozen at every temperature. Anharmonicity, the long free paths of sound waves, any electrons' heat and a film's interfaces are left out.", "known_error": "It failed its check, and can read far too low. For 17 films of silicon nitride, silicon and carbon at room temperature, it gave a median 0.7 of the measured value, and 0.4 to 1.0 for eight in ten. It told them apart no better than one constant does. Hydrogenated silicon came out at a third of the measured value, and a bulk diamond-like carbon at under a tenth. Three carbon films read 0.8 to 1.5 at room temperature, and 0.4 to 0.9 at 100 K.", "cautions": ["Some of these results are doubtful; see the notes after them."], "at_300_k_w_per_m_k": 2.03, "along_x_y_and_z_at_300_k_w_per_m_k": [2.3, 2.21, 1.58], "by_temperature_w_per_m_k": {"100 K": 0.463, "150 K": 0.885, "200 K": 1.32, "250 K": 1.7, "300 K": 2.03, "400 K": 2.51, "500 K": 2.82, "600 K": 3.03}, "notes_on_the_results": {"cautions": ["In this cell, halving or doubling the Gaussian changes the value at 300 K by 11%.", "In this cell, halving or doubling the Gaussian changes the value at 100 K by 37%."]}}, "notes_on_the_results": {"remarks": ["1 of the 6 melts ended with crystallites or stacked layers, and is left out."]}, "run_times": ["r²SCAN+rVV10 relaxation, perturbation theory and Allen–Feldman sums in our DFT code (104 atoms): 286 s on 16 vCPUs (AMD EPYC)."]}